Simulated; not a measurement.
{"formula": "BaAu2(SO4)4", "space_group": "C2/m", "property": "refractive index and optical absorption", "method": {"name": "r²SCAN by independent particles, moved to HSE06's gap, without excitons, local fields, phonons or spin–orbit coupling", "program": "dft", "known_error": "In our tests on 54 crystals with direct gaps over 1.2 eV, it missed the refractive index measured below the gap by 3% on average, while Abbe numbers were about a quarter too high, and absorption near the edge was often only half the measured."}, "notes": ["Local fields, which are strong in a molecule or a molecular ion, would lower the index most along its bonds, and can halve the birefringence. If p, d or f levels of Au form a band edge, spin–orbit coupling mixes them, which can brighten a weak or forbidden transition, though not one that parity forbids, and can shrink the spread between polarisations.", "If this gap lies between the filled and the empty d levels of Au, excitations within that shell can absorb light far below it.", "The onsets share the error of HSE06's gap. In our one test on a compound with trivalent Cu, Ag or Au, the mixed-valent AgO, HSE06's gap was a few tenths of an eV narrower than the measured one, though it often overstates other metals' gaps between d levels.", "Coordinates of k are in the reciprocal axes of the conventional cell.", "The remaining notes are on the crystal's structure and ground state.", "In our tests on compounds of Rh, Ir, Pd, Pt or Au with oxygen or a halogen, the gap in r²SCAN was typically 30 to 50% narrower than HSE06's, which may itself be too wide."], "caution": "Some of these results are doubtful; see the notes after them.", "values": {"refractive_index_at_long_wavelengths": 1.77, "electronic_permittivity": 3.12, "refractive_index_at_589_nm": 1.83, "refractive_index_at_589_nm_by_polarisation": {"at 21° from a": 1.63, "at 44° from c": 1.88, "along b": 1.95}, "birefringence_at_long_wavelengths": 0.259, "birefringence_at_589_nm": 0.322, "abbe_number": 15, "onset_of_direct_absorption_at_1_per_μm_eV": 3.84, "onset_above_band_gap_eV": 0.27, "onset_of_direct_absorption_at_10_per_μm_eV": 4.11, "direct_absorption_at_589_nm_per_μm": 0, "efficiency_of_an_ideal_solar_cell_0.5_μm_thick_by_direct_absorption_percent": 0.2}, "structure": {"cell": {"a": 9.74, "b": 9.14, "c": 9.209, "beta": 112.21}, "sites": [["Ba", "2a", 0, 0, 0], ["Au", "2c", 0, 0, 0.5], ["Au", "2d", 0, 0.5, 0.5], ["S", "8j", 0.1579, 0.2494, 0.7262], ["O", "8j", 0.0208, 0.3483, 0.6634], ["O", "8j", 0.1369, 0.1637, 0.8474], ["O", "8j", 0.1583, 0.1515, 0.5909], ["O", "8j", 0.2077, 0.1662, 0.23]], "relaxed_in": "r²SCAN", "starting_structure": "a calculated one from the Materials Project"}, "ground_state": {"method": "r²SCAN", "program": "dft", "energy_above_hull_meV_per_atom": 0, "magnetic_order": "none"}, "notes_on_the_results": {"notes": ["Every transition is moved up by 1.29 eV, which makes the least direct gap 3.59 eV, as in HSE06. That is also its band gap, to within 0.02 eV.", "The transition across r²SCAN's least direct gap, at a point near k = (0.14, 0, −0.42), is forbidden or nearly so: its Kane energy 2|p|²/m is under 0.01 eV. The first transition at that point whose mean Kane energy is 1 eV or more lies 0.93 eV higher.", "Some polarisation reaches 1 per μm at 3.81 eV, and at 4.14 eV all of them do, a spread of 0.34 eV. The first polarisation lies at 42° from c and the last at 3° from a, 73° apart. In between, the strongest absorption falls back to 1.7 per μm, at 4.04 eV.", "Up to 11 eV, the mean ε₂, smoothed, has peaks of 9.4 at 4.4 eV, 1.5 at 6.0 eV and 1.4 at 7.2 eV.", "Spin–orbit coupling, which is left out, widens the least direct gap by 0.08 eV, and may move the onsets by as much.", "In hindsight, the test on AgO probably shows no error of HSE06's."]}, "run_times": {"this_property": ["HSE06 single point with band energies (23 atoms, 45 k-points, bands at 4 k-points): 47 s on 16 vCPUs (AMD EPYC).", "r²SCAN single point with independent-particle optics, 2 runs (23 atoms, 45 k-points): 19 s (1 k-point for the optics, 40 empty bands) and 5.6 min (82 empty bands) on 4 vCPUs (AMD EPYC).", "Together these used 36 vCPU-minutes."]}}